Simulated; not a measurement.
{"formula": "BiAsSe", "space_group": "Pnma", "property": "lattice thermal conductivity", "of": {"temperature_K": 600}, "method": {"name": "the phonons' Boltzmann equation with three-phonon, four-phonon and isotope scattering but none by electrons, and wave-like tunnelling between branches, on forces from r²SCAN+rVV10", "program": "The DFT code, phono3py 4.13 and FourPhonon 1.3, with our own scripts for the force constants", "known_error": "In our test of r²SCAN near 300 K on 7 crystals with such strongly damped phonons, it was typically a factor of 1.4 from the measured value, and mostly too low. None of those was a metal or a magnet, or held hydrogen."}, "notes": ["The crystal is taken as perfectly ordered, and any mixing of its elements on one kind of site, as in a solid solution, would usually lower the conductivity, and greatly if their masses differ widely.", "The conductivity is a mean over directions, for the perfect lattice as it is at 0 K, whether or not that survives to this temperature.", "The force constants were fitted to the forces in 118 randomly displaced supercells, without the long-range forces of Born charges, which need a gap.", "The strongest bonds set the cubic forces' share, which says little of a loosely held atom.", "The carriers' medians are weighted by the heat that each mode carries, and that of the free path needn't be the product of the other two. These medians follow whichever modes still carry the heat, so more scattering can raise them.", "The carriers' speed along a direction is only its part that way, and the figures that name no direction are of the mean.", "Branches are counted from the lowest at each wavevector.", "The phonons' mesh has 735 wavevectors, and a listed mode's share of the heat is that of all its equivalent wavevectors together. The modes nearest Γ also stand for the longer waves that the mesh misses, so their shares, and those of the lowest frequencies, depend on the mesh. The four-phonon rates are sampled at random, so the lifetime and share of a mode that is scattered mostly that way can be far off.", "Tunnelling between branches is in the conductivity, and is left out of the shares of the heat and of the medians.", "The heat capacity and the diffusivity too are the vibrations' alone.", "The supercells' electrons are smeared by 0.2 eV, which weakens any anomaly that comes from the Fermi surface.", "Wavevectors q are in the reciprocal axes of the conventional cell.", "The vibrations are calculated without spin–orbit coupling, which can shift them with such heavy atoms."], "caution": "Some of these results are doubtful; see the notes after them.", "structure": {"cell": {"a": 8.031, "b": 3.889, "c": 10.152}, "sites": [["Bi", "4c", 0.1386, 0.25, 0.2107], ["As", "4c", 0.0986, 0.25, 0.4879], ["Se", "4c", 0.0944, 0.25, 0.8509]], "relaxed_in": "r²SCAN+rVV10", "starting_structure": "a calculated one from the Alexandria database"}, "values": {"conductivity_W_per_m_K": 1.2, "conductivity_by_axis_W_per_m_K": {"a": 0.79, "b": 2.1, "c": 0.6}, "isotopically_pure_conductivity_W_per_m_K": 1.2, "conductivity_in_100_nm_grains_W_per_m_K": 0.98, "conductivity_by_axis_within_one_100_nm_grain_W_per_m_K": {"a": 0.67, "b": 1.8, "c": 0.44}, "frequency_below_which_heat_is_carried_in_100_nm_grains_cm-1": {"50%": 47, "90%": 172}, "percent_of_heat_by_the_lowest_three_branches_in_100_nm_grains": 39, "lattice_thermal_diffusivity_mm2_per_s": 0.76, "isochoric_heat_capacity_MJ_per_m3_K": 1.55, "heat_carriers": {"median_free_path_nm": 6.9, "median_speed_km_per_s": 1.5, "median_lifetime_ps": 5.6, "percent_of_heat_capacity_that_carries_half_the_heat": 3.0}, "heat_carriers_along_the_best_direction": {"median_speed_km_per_s": 1.4, "median_lifetime_ps": 4.4, "percent_of_heat_capacity_that_carries_half_the_heat": 2.7}, "heat_carriers_along_the_worst_direction": {"median_speed_km_per_s": 1.0, "median_lifetime_ps": 16, "percent_of_heat_capacity_that_carries_half_the_heat": 0.24}, "frequency_below_which_heat_is_carried_cm-1": {"50%": 40, "90%": 165}, "percent_of_heat_by_frequency_cm-1": {"0 to 25": 32, "25 to 50": 27, "50 to 75": 14, "75 to 100": 9, "100 to 125": 1, "125 to 150": 3, "150 to 175": 6, "175 to 200": 1, "200 to 225": 4, "over 225": 4}, "percent_of_heat_by_branch": {"1": 19, "2": 14, "3": 15, "4": 4, "5": 5, "6": 3, "7 to 36": 41}, "modes_that_carry_the_most_heat": [{"branch": 3, "at": "q = (0, 1/15, 1/7)", "equivalent_wavevectors": 4, "frequency_cm-1": 24, "speed_km_per_s": 3.2, "lifetime_ps": 26, "percent_of_heat": 2.8}, {"branch": 3, "at": "q = (0, 1/15, 0)", "equivalent_wavevectors": 2, "frequency_cm-1": 21, "speed_km_per_s": 3.5, "lifetime_ps": 30, "percent_of_heat": 2.4}, {"branch": 2, "at": "q = (0, 0, 1/7)", "equivalent_wavevectors": 2, "frequency_cm-1": 8, "speed_km_per_s": 1.7, "lifetime_ps": 120, "percent_of_heat": 1.7}, {"branch": 3, "at": "q = (0, 0, 1/7)", "equivalent_wavevectors": 2, "frequency_cm-1": 12, "speed_km_per_s": 2.5, "lifetime_ps": 48, "percent_of_heat": 1.6}, {"branch": 1, "at": "q = (1/7, 1/15, 1/7)", "equivalent_wavevectors": 8, "frequency_cm-1": 15, "speed_km_per_s": 1.7, "lifetime_ps": 29, "percent_of_heat": 1.6}, {"branch": 1, "at": "q = (0, 1/15, 0)", "equivalent_wavevectors": 2, "frequency_cm-1": 9, "speed_km_per_s": 1.6, "lifetime_ps": 83, "percent_of_heat": 1.4}, {"branch": 1, "at": "q = (0, 1/15, 1/7)", "equivalent_wavevectors": 4, "frequency_cm-1": 13, "speed_km_per_s": 1.8, "lifetime_ps": 40, "percent_of_heat": 1.3}, {"branch": 1, "at": "q = (1/7, 0, 0)", "equivalent_wavevectors": 2, "frequency_cm-1": 10, "speed_km_per_s": 1.5, "lifetime_ps": 80, "percent_of_heat": 1.3}], "heat_capacity_weighted_anharmonic_linewidth_percent_of_frequency": 4.1, "cubic_forces_at_classical_thermal_displacements_percent_of_harmonic": 26, "four_phonon_percent_of_heat_carrying_phonons_scattering": 20, "tunnelling_percent_of_conductivity": 8}, "ground_state": {"method": "r²SCAN+rVV10", "program": "dft", "energy_above_hull_meV_per_atom": 62, "magnetic_order": "none"}, "notes_on_the_results": {"notes": ["In r²SCAN+rVV10 the crystal has no gap, or one of under 0.1 eV. Heat that electrons carry, which is most of a good metal's, is left out, and so is their scattering of phonons. In our test, InAs, InSb and black phosphorus, whose calculated gaps are under 0.1 eV, came within 13% of their measured conductivities. Cu, TiC and θ-TaN came within 15% of the lattice's part in published calculations that have that scattering, but W was 4 times as high. Al was about 2 to 3.5 times as high as published even without it. TiN, HfN, TaC and NbC, which were checked for their high values, were 4 to 9 times as high as published lattice parts.", "The conductivity would be 30% higher without four-phonon scattering, and 3% lower in the relaxation-time approximation.", "Our own correction for the longest sound waves, which phono3py's mesh samples poorly, gives 9% of the conductivity.", "The grains' walls are taken to scatter every phonon. The conductivity in grains includes 0.09 W/(m K) of tunnelling, which was calculated again with the walls' scattering added to the modes' widths. The values by axis within one grain include tunnelling.", "Tunnelling isn't calculated again for the mean values without four-phonon scattering and with one isotope of each element, but is held at 0.09 W/(m K).", "By the fitted force constants, the lowest optical mode at Γ is 32 cm⁻¹, moving the atoms mostly along a, with 78% of its kinetic energy on Bi and 20% on Se; and the lowest mode of the waves that double the cell, at q = (0, 0, 1/2), is 23 cm⁻¹, moving the atoms mostly along a, with 67% of its kinetic energy on Bi, 22% on Se and 11% on As. Under 40 cm⁻¹ the fit can be off by tens of cm⁻¹, and can hide a weak instability. A mode can be low because its atoms are heavy, so these shares needn't show which atom is held most loosely.", "At 600 K its phonons are strongly damped. Heat then also shifts their frequencies, which is left out, and can change the value by a third or more.", "A separate calculation of its harmonic spectrum, by frozen waves, found no imaginary mode at its own wavevectors."]}, "run_times": {"this_property": ["Drawing of randomly displaced supercells: 1 s on 4 vCPUs (AMD EPYC).", "r²SCAN+rVV10 single point, 122 runs: from 18 s (36 atoms, 21 k-points) to 2.5 min (60 atoms, 14 k-points) on 16 vCPUs, summing to 92 min.", "phono3py and FourPhonon, phonon Boltzmann transport with three-phonon scattering and randomly sampled four-phonon processes, after a fit of force constants to given forces (12 atoms, 735 three-phonon q-points): 4.0 min on 16 vCPUs (AMD EPYC).", "Together these used 26 vCPU-hours."]}}